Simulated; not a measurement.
{"material": "6 layers of WS₂, stacked as AbA BcB AbA CaC BcB CaC", "series": ["6 layers of WS₂: the stacking changes"], "method": "Plane-wave PAW DFT in VASP, with static nuclei and a dipole correction, for a free-standing stack. It's relaxed in r²SCAN+rVV10 at 380 eV and 12×12 k-points, and again in each of rev-vdW-DF2, optB86b-vdW and LDA, on that method's own lattice. The lattice is the lone layer's. HSE06-D3(BJ) gives single points on the r²SCAN+rVV10 structures, at 350 eV and 6×6 k-points. Levels are generalised Kohn–Sham ones, on the mesh and the lines of symmetry, or for HSE06 on its mesh and at the main method's edges and valleys. Spin–orbit coupling is left out unless it's named, and starts with spin were tried in r²SCAN+rVV10. Each layer's type of structure is assumed, and it may never have been made in that form. The stacking is chosen, and keeps its threefold symmetry. It needn't be the lowest. The FFT grids are set by hand, so that compared runs share them, and VASP warns wherever one is under its accurate size.", "definitions": "A stacking's letters are its planes' sites from the bottom, with capitals for the anions and a space between layers. Two layers are parallel if the sites run the same way from the first plane of each to its second. The binding energy is against the layers alone on the same lattice, per area of one interface, and a spacing is between the facing planes of atoms. The potential's step is the electrostatic potential in the vacuum above less that below, and so is positive where the dipole points up. An electron's vacuum level is that much higher below than above. The polarisation is the dipole per area, which is ε₀ times the step. The moved electrons are those that cross the middle of a gap as the layers are put together.", "known_errors": ["Against measurements, r²SCAN+rVV10's mean absolute error, as a share of their mean, is 16% for the steps of BN's and four dichalcogenides' parallel stacks of 2 to 6 layers (chiefly Wang et al., arXiv:2108.07659, and Cao et al., arXiv:2407.20303; 14 values, mostly too low; 18% in changes between like cases, with 13 of 16 the right way; mark met); 0.3% for hexagonal layers' lattice constants, against their bulk crystals' (11 values, mostly too high; 2.2% in changes between like cases, with 53 of 53 the right way; mark met); 1.6% for the distances between layers' middles, against their bulk crystals' (13 values, mostly too high; 3.4% in changes between like cases, with 67 of 67 the right way; mark met). The marks are our own, and were set beforehand.", "r²SCAN+rVV10's steps are 10% off measured ones in bilayers and 20% in thicker stacks, for BN and dichalcogenides. It puts MoS₂'s above those of WS₂, MoSe₂ and WSe₂, where the one study of all four puts it lowest.", "The LDA has no long-range dispersion. Its binding energies in an early sample of bilayers differ from r²SCAN+rVV10's by 34% (144 cases, mostly below, and 50% at worst).", "Band edges and gaps weren't checked against measurements. These methods' gaps, HSE06's included, are usually under a free layer's quasiparticle gap."], "layers": [{"layer": "WS₂", "structure": "trigonal prismatic (H)", "r²SCAN+rVV10": {"own_lattice_constant_A": 3.173, "strain_percent": 0.0, "size_of_its_own_step_V": 0.0}}], "each_layer_against_the_one_below": ["parallel", "parallel", "parallel", "parallel", "parallel"], "lattice_constant_A": {"r²SCAN+rVV10": 3.173, "rev-vdW-DF2": 3.17, "optB86b-vdW": 3.168, "LDA": 3.131}, "binding_energy_meV_per_A2": {"r²SCAN+rVV10": 22.39, "LDA": 12.09}, "spacings_from_the_bottom_A": {"r²SCAN+rVV10": [3.131, 3.12, 3.118, 3.12, 3.132], "rev-vdW-DF2": [3.051, 3.051, 3.051, 3.051, 3.052], "optB86b-vdW": [3.066, 3.065, 3.065, 3.065, 3.068], "LDA": [2.934, 2.94, 2.942, 2.942, 2.936]}, "potential's_step_mV": {"r²SCAN+rVV10": 57.7, "rev-vdW-DF2": 61.1, "optB86b-vdW": 58.0, "LDA": 76.2, "HSE06-D3(BJ)": 52.1}, "methods_agree_on_its_sign": "yes", "polarisation_pC_per_m": {"r²SCAN+rVV10": 0.511, "rev-vdW-DF2": 0.541, "optB86b-vdW": 0.514, "LDA": 0.675, "HSE06-D3(BJ)": 0.461}, "rise_of_the_mean_potential_at_the_atoms_from_each_layer_to_the_next_mV": {"r²SCAN+rVV10": [-45.9, 54.9, 55.2, 54.5, -60.4], "rev-vdW-DF2": [-51.4, 60.3, 61.1, 60.6, -68.4], "rev-vdW-DF2 with spin–orbit coupling": [-50.7, 59.8, 60.7, 60.1, -67.9], "optB86b-vdW": [-48.9, 57.0, 57.7, 57.2, -64.0], "LDA": [-65.9, 77.5, 78.6, 78.2, -90.8], "HSE06": [-41.1, 49.3, 49.6, 48.9, -54.0]}, "electrons_moved_up_across_each_gap_1e12_per_cm2": {"r²SCAN+rVV10": [1.65, -1.71, -1.7, -1.71, 1.72]}, "gap_eV": {"r²SCAN+rVV10": 1.188, "rev-vdW-DF2": 1.007, "rev-vdW-DF2 with spin–orbit coupling": 0.876, "optB86b-vdW": 1.04, "LDA": 0.859, "HSE06": 1.611}, "valence_and_conduction_edges_against_the_vacuum_above_eV": {"r²SCAN+rVV10": [-5.254, -4.065], "rev-vdW-DF2": [-5.285, -4.278], "rev-vdW-DF2 with spin–orbit coupling": [-5.28, -4.404], "optB86b-vdW": [-5.258, -4.217], "LDA": [-5.181, -4.321], "HSE06": [-5.462, -3.85]}, "their_places": {"r²SCAN+rVV10": ["Γ, with 9%, 37%, 35%, 15%, 4% and 0% on the layers from the bottom", "0.53 of the way from Γ to K, with 1%, 3%, 12%, 30%, 41% and 13% on the layers from the bottom"], "rev-vdW-DF2 with spin–orbit coupling": ["Γ, with 10%, 40%, 34%, 12%, 2% and 0% on the layers from the bottom", "0.53 of the way from Γ to K, with 1%, 3%, 10%, 28%, 44% and 14% on the layers from the bottom"], "HSE06": ["Γ, with 8%, 35%, 35%, 17%, 4% and 1% on the layers from the bottom", "K, with 0%, 0%, 0%, 0%, 100% and 0% on the layers from the bottom"]}, "r²SCAN+rVV10_structure": {"cell_A": [[2.7482, -1.5867, 0.0], [2.7482, 1.5867, 0.0], [0.0, 0.0, 49.0]], "fractional_positions": {"S": "0.0000 0.0000 0.1490; 0.0000 0.0000 0.2129; 0.3333 0.3333 0.2768; 0.3333 0.3333 0.3406; 0.0000 0.0000 0.4043; 0.0000 0.0000 0.4682; 0.6667 0.6667 0.5318; 0.6667 0.6667 0.5957; 0.3333 0.3333 0.6594; 0.3333 0.3333 0.7232; 0.6667 0.6667 0.7871; 0.6667 0.6667 0.8510", "W": "0.3333 0.3333 0.1809; 0.6667 0.6667 0.3087; 0.3333 0.3333 0.4362; 0.0000 0.0000 0.5637; 0.6667 0.6667 0.6913; 0.0000 0.0000 0.8191"}}, "run_times": ["r²SCAN+rVV10 relaxation in VASP, 3 runs (3 atoms): 62 to 104 s each on 8 vCPUs (AMD EPYC).", "r²SCAN+rVV10 relaxation in VASP (18 atoms): 874 s on 16 vCPUs (AMD EPYC).", "r²SCAN+rVV10 single point and bands in VASP (18 atoms): 343 s on 32 vCPUs (AMD EPYC).", "rev-vdW-DF2 relaxation in VASP, 2 runs (3 atoms): 58 to 80 s each on 8 vCPUs (AMD EPYC).", "rev-vdW-DF2 relaxation in VASP (18 atoms): 267 s on 16 vCPUs (AMD EPYC).", "rev-vdW-DF2 single point and bands in VASP (18 atoms): 230 s on 32 vCPUs (AMD EPYC).", "rev-vdW-DF2 single point and bands with spin–orbit coupling in VASP (18 atoms): 1,039 s on 32 vCPUs (AMD EPYC).", "optB86b-vdW relaxation in VASP, 2 runs (3 atoms): 81 to 82 s each on 8 vCPUs (AMD EPYC).", "optB86b-vdW relaxation in VASP (18 atoms): 674 s on 16 vCPUs (AMD EPYC).", "optB86b-vdW single point and bands in VASP (18 atoms): 239 s on 32 vCPUs (AMD EPYC).", "LDA relaxation in VASP, 2 runs (3 atoms): 35 to 49 s each on 8 vCPUs (AMD EPYC).", "LDA relaxation in VASP (18 atoms): 609 s on 16 vCPUs (AMD EPYC).", "LDA single point and bands in VASP (18 atoms): 216 s on 32 vCPUs (AMD EPYC).", "r²SCAN+rVV10 single points with spin in VASP (18 atoms): 2,207 s on 16 vCPUs (AMD EPYC).", "r²SCAN+rVV10 single points of the layers, together and alone, in VASP (18 atoms): 743 s on 16 vCPUs (Intel Xeon).", "HSE06-D3(BJ) single point in VASP (18 atoms): 2,175 s on 32 vCPUs (Intel Xeon)."]}